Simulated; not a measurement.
{"formula": "La2Bi", "space_group": "I4/mmm", "property": "vacancy", "of": {"defect": "La vacancy", "charge": 0}, "method": {"name": "r²SCAN+rVV10 supercell, relaxed in a fixed cell", "program": "dft", "known_error": "In 25 pure metals the vacancy's energy was 0.3 eV from the measured one on average and up to 1.1 eV off; no alloy or metallic compound was checked, and of magnetic compounds only two oxides, whose O vacancies were 0.3 and 0.9 eV too high."}, "notes": ["An element's sites are numbered in the order in which the structure lists them.", "The values leave out spin–orbit coupling."], "caution": "The crystal's structure or ground state is in some doubt; see the notes after the results.", "values": {"formation_energy_with_its_atom_put_in_its_element_eV": null, "element_as": null, "change_of_net_moment_muB": null}, "structure": {"cell": {"a": 4.661, "c": 18.698}, "sites": [["La", "4c", 0, 0.5, 0], ["La", "4e", 0, 0, 0.1815], ["Bi", "4e", 0, 0, 0.3636]], "relaxed_in": "r²SCAN+rVV10", "starting_structure": "a calculated one from the Materials Project"}, "ground_state": {"method": "r²SCAN+rVV10", "program": "dft", "energy_above_hull_meV_per_atom": 0, "magnetic_order": "ferromagnetic"}, "notes_on_the_results": {"notes": ["Its energy isn't settled. It changes the moments of atoms over 5.8 Å away by up to 0.4 μB, so the supercell has left the crystal's magnetic state. In a supercell of 48 atoms that repeats every 9.3 Å, the calculation gave 0.81 eV for the vacancy on La1, against double hcp La (space group P6_3/mmc). The cell's net moment changed by −3.02 μB. A lone vacancy's energy in this crystal may be very different, so nothing here counts as a value. A learned potential (PET-OMat) gave DFT its first guess.", "The remaining notes are on the crystal's structure and ground state.", "DFT often gives a metal weak moments that the real one lacks, so this one's may not be real."]}, "run_times": {"this_property": ["The learned potential PET-OMat, relaxations of a supercell with a vacancy (47 atoms, 2 defect positions): 29 s on 16 vCPUs (AMD EPYC).", "r²SCAN+rVV10 relaxation in a fixed cell, 3 runs (9 k-points, spin-polarised): from 78 s (48 atoms, 4 steps) to 1.9 min (47 atoms, 6 steps) on 16 vCPUs (AMD EPYC), summing to 4.8 min.", "r²SCAN+rVV10 single point, 3 runs (spin-polarised): from 19 s (6 atoms, 800 k-points) to 7.1 min (47 atoms, 100 k-points) on 16 vCPUs (AMD EPYC), summing to 9.1 min.", "r²SCAN+rVV10 single point (6 atoms, 72 k-points, spin-polarised): 16 s on 4 vCPUs (AMD EPYC).", "Together these used 3.9 vCPU-hours.", "Its runs, timed or not, include those on the perfect crystal, but not any shared ones behind its element's energy."]}}